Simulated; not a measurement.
{"formula": "Al2SiO5", "space_group": "P-1", "property": "point defect", "of": {"defect": "O vacancy", "site": ["O", "2i", 0.4352, 0.7167, 0.9354]}, "method": {"name": "r²SCAN supercell at one k-point, searched from several starting structures in PBEsol, corrected for its size, and set against HSE06's band edges, with the energies of the states that are stable or nearly so from a larger supercell of 224 atoms", "program": "VASP 6.6.1, with our DFT code for the band edges and the permittivity, and pydefect 0.10.1 for the correction", "known_error": "Seven anion vacancies' levels were 0.6 eV from measured ones on average; formation energies were 0.5 eV off for Schottky and Frenkel pairs, nearly all in halides, and a like calculation of neutral oxygen vacancies was 0.8 eV off; those tests had no larger supercell."}, "notes": ["An element's sites are numbered in the order in which the structure lists them. HSE06 often makes so wide a gap too narrow, by a few tenths of an eV or, in the widest, by over 2 eV, so levels may lie further from one edge or both than is given, and one just inside the true gap may be missed. The edges' error also passes into the formation energies of charged states, and of those with a shallow or localised carrier.", "The remaining notes are on the crystal's structure and ground state.", "The gap in r²SCAN is typically 20 to 30% too narrow, by our tests."], "caution": "Some of these results are doubtful; see the notes after them.", "structure": {"cell": {"a": 5.572, "b": 7.126, "c": 7.851, "alpha": 74, "beta": 89.98, "gamma": 78.88}, "sites": [["Al", "2i", 0.042, 0.3246, 0.296], ["Al", "2i", 0.1405, 0.9004, 0.3864], ["Al", "2i", 0.3357, 0.1115, 0.083], ["Al", "2i", 0.4504, 0.7028, 0.6988], ["Si", "2i", 0.2065, 0.7037, 0.065], ["Si", "2i", 0.3106, 0.2912, 0.6684], ["O", "2i", 0.0344, 0.2911, 0.0533], ["O", "2i", 0.0711, 0.2823, 0.5547], ["O", "2i", 0.1392, 0.8785, 0.6307], ["O", "2i", 0.1669, 0.8914, 0.1524], ["O", "2i", 0.2558, 0.4983, 0.2309], ["O", "2i", 0.2555, 0.501, 0.7249], ["O", "2i", 0.3192, 0.1223, 0.3151], ["O", "2i", 0.3711, 0.1094, 0.8532], ["O", "2i", 0.4352, 0.7167, 0.9354], ["O", "2i", 0.4549, 0.7249, 0.4546]], "relaxed_in": "r²SCAN", "starting_structure": "a measured one from the Crystallography Open Database"}, "values": {"host_band_gap_eV": 7.7, "stable_charges": [2, 1, 0], "further_charges_may_be_stable": true, "transition_levels": [{"charges": "+2/+1", "above_valence_band_eV": 2.66, "below_conduction_band_eV": 5.04}, {"charges": "+1/0", "above_valence_band_eV": 3.3, "below_conduction_band_eV": 4.4}], "formation_energy_with_fermi_level_at_valence_band_top_eV": {"+2": -3.88, "+1": -1.21, "0": 2.09}, "formation_energy_with_fermi_level_in_mid_gap_eV": 2.09, "growth_for_these_energies": {"favours_the_defect": "most", "chemical_potentials_from_elements_at_0_K_eV": {"O": -4.55}, "in_equilibrium_with": ["elemental Si", "solid Al₂O₃ from the Materials Project"]}, "opposite_growth": {"chemical_potentials_from_elements_at_0_K_eV": {"O": -1.1}, "in_equilibrium_with": ["O₂ gas at 1000 K and 1 bar"], "adds_to_formation_energy_eV": 3.45}, "unpaired_electrons": {"+2": 0, "+1": 1, "0": 0}, "capture_of_a_carrier": {"charge_before": 1, "captures": "electron", "zero_phonon_line_eV": 4.4, "relaxation_energy_eV": 1.87, "mean_phonon_energy_meV": 75, "huang_rhys_factor": 24.8, "classical_barrier_to_nonradiative_capture_eV": 0.86, "emission_peak_if_radiative_eV": 2.53, "emission_width_at_300_K_eV": 0.93}}, "ground_state": {"method": "r²SCAN", "program": "our DFT code", "energy_above_hull_meV_per_atom": 0, "magnetic_order": "none"}, "notes_on_the_results": {"notes": ["Charges from +2 to 0 were calculated, in a supercell of 96 atoms whose images lie 9.6 Å apart. There, at one mean-value k-point, away from Γ, VASP relaxed 29 defect structures with PBEsol, and then, with r²SCAN, the best at each charge that the defect held. A relaxation stops, often at its first step in the second functional, once it is predicted to gain under 4 meV more in the first or 8 meV in the second, and that gain is counted. One that runs out of steps may have up to 50 meV left. The size correction (after Kumagai and Oba) uses a static permittivity of 7.7 to 8.3 by axis. Each of three sites of O had its own search through the charges. The numbers here are for the site O9, on which the defect costs least in r²SCAN, to within 0.1 eV, in mid-gap. Of the ten sites that O has, only three were calculated.", "Aligned by the mean electrostatic potential, HSE06's valence-band top lies 0.93 eV below r²SCAN's, and its conduction-band bottom 0.14 eV above r²SCAN's, whose gap is 6.63 eV with the supercell's settings. Unless it is said below, a deep level stays put while those edges move, so its depth changes by that edge's shift.", "With r²SCAN, VASP also relaxed the states that are stable or nearly so in a larger supercell, of 224 atoms whose images lie 13.2 Å apart, and corrected them likewise. That changed their energies by −0.04 eV at +2, +0.01 eV at +1 and +0.01 eV at 0. The results include those changes, while the structures, the relaxation that follows a capture and any other state's energy are the first cell's. Counting from the valence-band top, the first cell alone gave (+2/+1) at 2.62 eV; (+1/0) at 3.30 eV.", "At a charge of +2, its nearest Si (at first 1.63 Å away) moves about 0.65 Å outwards, and its 2 nearest Al (at first 1.90 Å away) move about 0.25 Å outwards. At a charge of +1, with one unpaired electron and 46% of the atoms' spin on one Si, its nearest Si (at first 1.63 Å away) moves about 0.1 Å outwards, and its 2 nearest Al (at first 1.90 Å away) move about 0.2 Å outwards. At a charge of 0, its nearest Si (at first 1.63 Å away) moves about 0.2 Å inwards, and its 2 nearest Al (at first 1.90 Å away) move about 0.05 Å outwards.", "At a charge of +1 the defect can capture an electron from the conduction-band bottom, which frees 4.40 eV. The atoms then move, by 2.2 amu^½ Å in mass-weighted distance, and give 1.87 eV to phonons, so the emission peaks at 2.53 eV. Of that relaxation, 0.44 eV is the correction for the cell's size, mostly for the ions' polarisation beyond it. The motion and its forces are only those within the cell. By the forces that set off that motion, the phonons' mean energy is 75 meV, and so the Huang–Rhys factor is 25. That makes the band 0.88 eV wide at half its height in the cold, and 0.93 eV at 300 K. The two states' parabolas cross 0.86 eV up, which is the classical barrier to capture without light. Any error in HSE06's gap passes into these energies. Stiff modes rule the phonons' mean energy, so the Huang–Rhys factor is a lower bound. In our tests in GaN, this method's emission peaks were 0.15 to 0.9 eV too low.", "No run was made at a negative charge, since the search stops where PBEsol shows no level of the defect's own for more electrons, so such a state isn't ruled out.", "The levels on the other sites are only for information, and are from r²SCAN's energies in the first supercell, counted from HSE06's valence-band top. On O6 it costs 0.13 eV more in mid-gap, and has (+2/0) at 3.34 eV; (0/−1) at 7.20 eV; (−1/−2) at 7.36 eV. On O7 it costs 0.45 eV more in mid-gap, and has (+2/+1) at 3.17 eV; (+1/0) at 4.07 eV. Another site is within 0.1 eV of the cheapest somewhere in the gap, and its donor, acceptor and deepest levels may differ from the reported site's by over 0.25 eV, so the real crystal may have both sites' levels.", "A separate search, for the crystal's doping limits, found this defect lower in the first supercell, with a formation energy at the valence-band top of −4.47 eV at a charge of +2, though perhaps on another site. So a stable charge or a level may be missing or wrong here.", "O₂ is taken as no richer than at 1000 K and 1 bar, and all else is at 0 K. With the Fermi level less than 1.94 eV above the valence-band top its energy is below zero, so it would form until it had pushed the Fermi level back."]}, "run_times": {"this_property": ["Our DFT code, r²SCAN single point (32 atoms, 36 k-points): 6 s on 16 vCPUs (AMD EPYC).", "Our DFT code, HSE06 single point with band energies (32 atoms, 24 k-points, bands at 5 k-points): 2.2 min on 16 vCPUs (AMD EPYC).", "Our DFT code, r²SCAN single point with band energies (32 atoms, 72 k-points, bands at 4 k-points): 13 s on 16 vCPUs (AMD EPYC).", "Our DFT code, r²SCAN DFPT Γ-point phonons, permittivity and Born charges with their ground state (32 atoms, 36 k-points, further k-points of its own for the field's response): 88 s on 16 vCPUs (AMD EPYC).", "pydefect, finite-size charge corrections, 35 runs: 2 to 3 s each on 4 vCPUs, summing to 81 s.", "Its runs, timed or not, include those on the perfect crystal, and any on an element, but not those behind its hull of competing phases."]}}